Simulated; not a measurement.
{"formula": "BaWO4", "space_group": "I4_1/a", "property": "phonon spectrum", "method": {"name": "harmonic phonons by finite displacements in r²SCAN", "program": "The DFT code for the forces and phonopy 4.13 for the interpolation, with our own scripts for the force constants and sums", "known_error": "In our tests of r²SCAN on insulators without moments, the highest optical frequency at Γ, without any longitudinal shift, was typically 1.3% from the measured one (91 crystals) and the entropy at 298 K 1.2% (62), with nine in ten within about 6 and 4%, but one soft polar mode was 30% too low."}, "notes": ["The force constants are from frozen waves at 4 distinct wavevectors, on a superlattice that is at least 11 Å across.", "The LO–TO splitting is from Born charges and ε∞ found by perturbation theory with r²SCAN.", "The sums over the modes are given whether or not the crystal survives to each temperature, and leave out anharmonicity and thermal expansion.", "An instability between the calculated wavevectors could be missed, as could a weak one to a uniform strain.", "The Debye temperature is that of a Debye spectrum with the same mean frequency, and can lie far from the usual one, which rests on the sound waves.", "The dispersion's lines are in the reciprocal axes of the conventional cell, and run from Γ up to the wave that doubles the primitive cell. A point with * is interpolated, which is least sure for the lowest branches, and can make a real mode imaginary. At ζ = 0 the longitudinal modes have their shift for that direction.", "Wavevectors q are in the reciprocal axes of the conventional cell.", "The values leave out spin–orbit coupling.", "The remaining notes are on the crystal's structure and ground state.", "In a wide-gap oxide of Ti, V, Nb, Ta, Mo or W, the gap in r²SCAN is typically 0 to 15% below the measured edge of absorption, by our tests."], "structure": {"origin_choice": 2, "cell": {"a": 5.644, "c": 12.683}, "sites": [["Ba", "4a", 0, 0.25, 0.125], ["W", "4b", 0, 0.25, 0.625], ["O", "16f", 0.125, 0.0197, 0.7036]], "relaxed_in": "r²SCAN", "starting_structure": "a calculated one from the Materials Project"}, "values": {"has_imaginary_modes": false, "highest_frequency_cm-1": 941, "optical_frequencies_at_gamma_cm-1": [62, 78, 78, 101, 101, 102, 102, 115, 131, 134, 134, 156, 194, 194, 206, 268, 302, 302, 328, 331, 348, 352, 352, 378, 385, 800, 800, 806, 811, 811, 834, 937, 938], "frequencies_at_zone_boundary_cm-1": {"q = (0, 0, 1)": [43, 43, 62, 62, 78, 78, 86, 86, 115, 115, 122, 122, 154, 154, 167, 167, 169, 169, 304, 304, 324, 324, 342, 342, 354, 354, 379, 379, 797, 797, 814, 814, 867, 867, 937, 937], "q = (1/2, 0, 1/2)": [50, 59, 65, 71, 78, 85, 97, 97, 105, 105, 125, 127, 153, 155, 170, 177, 183, 202, 277, 309, 316, 329, 330, 344, 357, 361, 368, 369, 802, 802, 813, 813, 831, 892, 937, 938], "q = (1/2, 1/2, 0)": [51, 51, 66, 66, 81, 81, 87, 87, 107, 107, 126, 126, 151, 151, 173, 173, 189, 189, 290, 290, 322, 322, 346, 346, 355, 355, 371, 371, 808, 808, 820, 820, 850, 850, 937, 937]}, "dispersion_cm-1": {"(ζ, 0, 0)": {"ζ = 0": [0, 0, 0, 62, 78, 78, 101, 101, 102, 115, 122, 131, 134, 156, 158, 194, 194, 206, 268, 302, 324, 328, 331, 348, 352, 352, 378, 385, 800, 800, 806, 811, 834, 901, 937, 938], "ζ = 1/2*": [58, 59, 60, 67, 81, 88, 90, 97, 105, 111, 119, 127, 153, 162, 171, 174, 184, 195, 285, 307, 310, 332, 332, 345, 356, 358, 367, 370, 801, 804, 810, 818, 829, 891, 937, 938], "ζ = 1": [43, 43, 62, 62, 78, 78, 86, 86, 115, 115, 122, 122, 154, 154, 167, 167, 169, 169, 304, 304, 324, 324, 342, 342, 354, 354, 379, 379, 797, 797, 814, 814, 867, 867, 937, 937]}, "(ζ, ζ, 0)": {"ζ = 0": [0, 0, 0, 62, 78, 78, 101, 101, 102, 115, 122, 131, 134, 156, 158, 194, 194, 206, 268, 302, 324, 328, 331, 348, 352, 352, 378, 385, 800, 800, 806, 811, 834, 901, 937, 938], "ζ = 1/4*": [33, 43, 63, 73, 76, 84, 88, 98, 100, 121, 122, 133, 138, 161, 166, 179, 191, 205, 272, 302, 311, 336, 339, 342, 349, 353, 365, 384, 802, 809, 813, 815, 826, 888, 937, 938], "ζ = 1/2": [51, 51, 66, 66, 81, 81, 87, 87, 107, 107, 126, 126, 151, 151, 173, 173, 189, 189, 290, 290, 322, 322, 346, 346, 355, 355, 371, 371, 808, 808, 820, 820, 850, 850, 937, 937]}, "(0, 0, ζ)": {"ζ = 0": [0, 0, 0, 62, 78, 78, 101, 101, 102, 102, 131, 134, 134, 141, 156, 194, 194, 206, 296, 302, 302, 328, 331, 348, 352, 352, 385, 387, 800, 800, 811, 811, 834, 893, 937, 938], "ζ = 1/2*": [28, 28, 45, 70, 70, 74, 92, 92, 110, 110, 126, 133, 142, 142, 157, 184, 184, 193, 303, 303, 305, 334, 336, 340, 353, 353, 382, 383, 798, 798, 813, 813, 845, 885, 937, 938], "ζ = 1": [43, 43, 62, 62, 78, 78, 86, 86, 115, 115, 122, 122, 154, 154, 167, 167, 169, 169, 304, 304, 324, 324, 342, 342, 354, 354, 379, 379, 797, 797, 814, 814, 867, 867, 937, 937]}}, "density_of_states": {"bin_width_cm-1": 50, "percent_of_modes": [3, 19, 13, 14, 1, 3, 14, 11, 0, 0, 0, 0, 0, 0, 0, 1, 12, 3, 6]}, "mean_frequency_cm-1": 341, "mean_frequency_by_element_cm-1": {"Ba": 102, "W": 191, "O": 438}, "debye_temperature_of_the_mean_frequency_K": 653, "widest_gap_cm-1": 410, "branch_groups": [{"branches": 18, "range_cm-1": [0, 206], "kinetic_energy_percent": {"O": 40, "Ba": 33, "W": 27}}, {"branches": 10, "range_cm-1": [268, 387], "kinetic_energy_percent": {"O": 95}}, {"branches": 6, "range_cm-1": [797, 901], "kinetic_energy_percent": {"O": 88, "W": 12}}, {"branches": 2, "range_cm-1": [933, 941], "kinetic_energy_percent": {"O": 100}}], "zero_point_energy_meV_per_atom": 63.3, "vibrational_free_energy_meV_per_atom": {"50 K": 63, "100 K": 60, "200 K": 45, "298 K": 22, "600 K": -85, "1000 K": -281}, "vibrational_entropy_J_per_K_mol_atoms": {"50 K": 3.4, "100 K": 9.2, "200 K": 18.9, "298 K": 26.0, "600 K": 40.9, "1000 K": 52.9}, "isochoric_heat_capacity_J_per_K_mol_atoms": {"50 K": 5.9, "100 K": 11.2, "200 K": 16.5, "298 K": 19.3, "600 K": 22.9, "1000 K": 24.1}, "isochoric_specific_heat_at_298_K_J_per_g_K": 0.3, "mean_on_site_force_constant_N_per_m": {"Ba": 97, "W": 1042, "O": 260}, "rms_displacement_along_one_axis_at_298_K_Å": {"Ba": 0.095, "W": 0.09, "O": 0.119}, "rms_displacement_along_one_axis_at_0_K_Å": {"Ba": 0.038, "W": 0.033, "O": 0.064}, "rms_displacement_by_axis_at_298_K_Å": {"Ba": {"c": 0.089, "perpendicular to c": 0.098}, "W": {"c": 0.098, "perpendicular to c": 0.085}, "O": {"c": 0.12, "perpendicular to c": 0.119}}}, "measured": ["The measured highest Raman-active phonon that isn't an LO mode is 926 cm⁻¹, the highest Raman-active mode, at room temperature, by Raman scattering, on a single crystal (Manjón et al., arXiv:cond-mat/0605647, 2006).", "A measured frequency includes anharmonicity, which a harmonic one leaves out, and a mode that the measurement doesn't see can lie higher.", "Measured: heat capacity 133.8 J/(mol K), or 22.3 J/(K·mol of atoms) (298 K).", "Measured: heat capacity 133.8 J/(mol K) (298 K).", "Measured: highest zone-centre phonon 925 cm⁻¹ (spontaneous Raman).", "Measured: highest zone-centre phonon 926 cm⁻¹ (scheelite, single crystal, 300 K, Raman scattering).", "Measured: standard entropy 152 J/(mol K) (tetragonal).", "Measured: standard entropy 154.1 J/(mol K), or 25.68 J/(K·mol of atoms) (298 K)."], "ground_state": {"method": "r²SCAN", "program": "dft", "energy_above_hull_meV_per_atom": 0, "magnetic_order": "none"}, "notes_on_the_results": {"notes": ["The optical frequencies at Γ are without the shift of the longitudinal modes, which takes none above the highest.", "The zone's boundary is listed only where a wave doubles the cell. The softest mode there has 48% of its kinetic energy on W, 31% on Ba and 21% on O, and moves the atoms mostly perpendicular to c. O moves furthest.", "The remaining notes are on the crystal's structure and ground state.", "The crystal's relaxation began in space group C2/c with 12 atoms in the primitive cell, and ended within 0.03 Å of the higher symmetry of space group I4_1/a."]}, "run_times": {"this_property": ["r²SCAN single point, 11 runs (12 atoms, 4×4×4 k-mesh): 9 to 29 s each on 4 vCPUs (AMD EPYC), summing to 4.6 min.", "r²SCAN single point, 32 runs (24 atoms, 32 k-points): 9 to 46 s each on 16 vCPUs, summing to 9.0 min.", "r²SCAN DFPT permittivity and Born charges with their ground state (12 atoms, 45 k-points): 33 s on 16 vCPUs (AMD EPYC).", "phonopy, phonon spectrum and thermal properties from given force constants (12 atoms): 5 s on 4 vCPUs (AMD EPYC).", "phonopy, phonon density of states from given force constants (12 atoms): 3 s on 4 vCPUs (AMD EPYC).", "phonopy, phonon dispersion from given force constants (12 atoms): 1 s on 4 vCPUs (AMD EPYC).", "Together these used 2.9 vCPU-hours."]}}